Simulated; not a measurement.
{"formula": "SrWF6", "space_group": "P-1", "property": "effective masses", "method": {"name": "r²SCAN+U without spin–orbit coupling or phonons, as the bare bands' conductivity masses, averaged over each edge's carriers at 300 K", "program": "The DFT code and BoltzTraP2 26.3.1"}, "notes": ["A carrier's mass is the harmonic mean over directions.", "The distance to the next band is the least at one k-point, among the states within 0.1 eV of the edge.", "Spin–orbit coupling on its heavy atoms can change the masses markedly.", "The moments are held in their order, which a real crystal may have lost at 300 K. Another order, even of nearly the same energy, can halve or double a heavy mass.", "Values are capped at 50 mₑ. A heavier mass is only rough, and the interpolation's noise can make it far too light.", "These masses can depend strongly on the U, and with the same U two codes differed by a quarter in one of our tests. Real carriers in such a crystal may hop as small polarons, which are left out.", "The remaining notes are on the crystal's structure and ground state.", "The gap in r²SCAN+U may be too narrow, but a U on Mo or W can also open a gap in a crystal that is really a metal.", "The magnetic orders were compared without spin–orbit coupling, which is strong on W, and can change which is lowest.", "r²SCAN+U can choose the wrong magnetic order, or give one to a crystal that really has none."], "caution": "Some of these results are doubtful; see the notes after them.", "structure": {"cell": {"a": 4.486, "b": 5.616, "c": 5.442, "alpha": 74.09, "beta": 81.01, "gamma": 71.07}, "sites": [["Sr", "1a", 0, 0, 0], ["W", "1h", 0.5, 0.5, 0.5], ["F", "2i", 0.2078, 0.7583, 0.671], ["F", "2i", 0.182, 0.5472, 0.2699], ["F", "2i", 0.4534, 0.1815, 0.7776]], "relaxed_in": "r²SCAN+U (U = 3 eV on W)", "starting_structure": "a calculated one from the Alexandria database"}, "values": {"electron_mass_mₑ": "over 50", "electron_masses_by_direction_mₑ": {"at 4° from c": 34, "at 20° from b": "over 50", "at 2° from the normal to the bc plane": "over 50"}, "electron_density_of_states_mass_mₑ": 21, "effective_density_of_conduction_states_at_300_K_per_cm3": 2.4e+21, "distance_to_the_next_conduction_band_of_its_spin_eV": 0.99, "hole_mass_mₑ": "over 50", "hole_masses_by_direction_mₑ": {"at 12° from [01−1]": 32, "at 14° from [011]": "over 50", "normal to the bc plane": "over 50"}, "hole_density_of_states_mass_mₑ": 24, "effective_density_of_valence_states_at_300_K_per_cm3": 2.9e+21, "distance_to_the_next_valence_band_of_its_spin_eV": 0.13}, "ground_state": {"method": "r²SCAN+U", "program": "dft", "energy_above_hull_meV_per_atom": 0, "magnetic_order": "antiferromagnetic"}, "notes_on_the_results": {"notes": ["Electrons: 34.1 mₑ at 4° from c, 130 at 20° from b and 480 at 2° from the normal to the bc plane, with a harmonic mean of 77. Their density-of-states mass, with all bands and valleys, is 21.1 mₑ. At the edge's own wavevector, the next band of its spin lies 1.02 eV higher. Among the states within 0.1 eV of the edge, that vertical distance falls to about 0.99 eV.", "Holes: 32.4 mₑ at 12° from [01−1], 120 at 14° from [011] and 15000 normal to the bc plane, with a harmonic mean of 76. Their density-of-states mass, with all bands and valleys, is 23.8 mₑ. At the edge's own wavevector, the next band of its spin lies 0.21 eV lower. Among the states within 0.1 eV of the edge, that vertical distance falls to about 0.13 eV.", "The magnetic cell is twice as large as the crystal's primitive cell. That folds the bands, so the next band can be the same one, brought from another wavevector.", "The remaining notes are on the crystal's structure and ground state.", "The crystal's relaxation moved far from the starting structure."], "on_the_method": {"known_error": "We have no test on magnets or on bands as narrow as its electrons' and holes', whose masses depend strongly on the functional and the U, and whose real carriers often hop as small polarons."}}, "run_times": {"this_property": ["r²SCAN+U single point with band energies, 5 runs (16 atoms, 180 k-points, spin-polarised): from 19 s (bands at 40 k-points) to 63 s (bands at 320 k-points) on 16 vCPUs (AMD EPYC), summing to 3.0 min.", "BoltzTraP2, band interpolation and Boltzmann transport (16 atoms, 6 bands, 114 irreducible k-points): 3 s on 4 vCPUs (AMD EPYC).", "Together these used 48 vCPU-minutes."]}}